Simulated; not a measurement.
{"subject": "Diffusion of one Mo adatom on two layers of pseudomorphic Rh on Ru(0001)", "series": ["Adatoms on two layers of pseudomorphic Rh on Ru(0001), in which the adatom changes", "Mo adatoms on Ru(0001), with a pseudomorphic cap beneath them, in which the cap changes"], "substrate": "The cell has Rh₃₂Ru₄₈ and one adatom, in 10.76 × 10.76 Å at 60°, and is 24.0 Å high. It was cut from the hcp crystal (a = 2.691 Å in PBEsol, and r²SCAN+rVV10's c/a of 1.577), with close-packed rows along x, and its lowest 32 atoms are held. The added element's arrangement is a chosen model, begun on the sites that continue the metal's own stacking, and wasn't compared with others, such as mixed, clustered or misfitted ones. The clean slab was relaxed in each semilocal method, also from one random shake, which found nothing lower by over 0.02 eV. No other reconstruction was tried, whatever the real face does.", "method": {"PBEsol": "Plane-wave PAW in the DFT code, with a cutoff of 420 eV (the middle of a smooth one), 3 × 3 k-points centred on Γ, Gaussian smearing of 0.15 eV extrapolated to zero, and a dipole correction. Sites and saddles were run without spin, unless a test of each found a lower magnetic state. Each site and saddle is converged to 0.03 eV/Å on DFT's own forces, and each saddle's DFT curvature along its path is negative or nearly zero, unless a doubt says otherwise. Forces had an SCF tolerance of 1e-6 eV an atom, which is looser than the default. Each energy had the default, and the program's search for lower electronic states. In a magnetic slab that search keeps the order of the slab's moments.", "r²SCAN+rVV10": "Converged in the same way at its own lattice constant (+0.2%), with a cutoff of 450 eV. Its points began at PBEsol's, and it had no search of its own for other sites or paths.", "RPBE": "Converged in the same way at its own lattice constant (+1.6%), with a cutoff of 420 eV. Its points began at PBEsol's, and it had no search of its own for other sites or paths.", "search": "The learned potential PET-MAD-S v1.6.0, corrected to this case's 12 PBEsol points, proposed the structures. From 6 unlike places it found 2 sites and traced 2 paths between sites, and 4 exchanges with one surface atom, of which DFT followed the lowest if it came within about 0.6 eV of the hops. Every energy here is DFT's, but which sites a saddle joins, and the stability of each point in other directions, rest on that corrected potential. An exchange that DFT didn't follow can still end far below the adatom's lowest site.", "left_out": "The energies have no zero-point or thermal part, and no spin–orbit coupling. The cell is neutral, and the surface has no defects but those named."}, "known_errors": ["No measurement on a strained, capped, alloyed or partly covered metal was compared. Against 87 measured barriers on flat faces, mostly of metals, r²SCAN+rVV10's median error is 26% (0.08 eV), more often too high than too low, which misses our mark of 20%. Between cases that share an adatom or a substrate and differ by over 0.1 eV, it has the right order in 169 of 186 pairs, with a mean error of 47% of the mean difference. The measurements have errors too, and those of different laboratories sometimes differ severalfold. On the 67 that all three have, the median errors are 25% in r²SCAN+rVV10, 26% in PBEsol and 19% in RPBE.", "Against 26 measured adsorption energies of metal atoms, nearly all on metals, r²SCAN+rVV10's median error is 26% (0.53 eV; always guessing the measured median gives 15%), and it binds too strongly in 21. That misses our mark of 10%.", "A harder search from other starts, begun on another potential, was made for 24 random cases of this sort. It changed none of 31 barriers by over 0.03 eV, and 2 more had a value in only one of the searches. Rearranged structures are only met by chance, and it met one over 0.1 eV below the usual search's lowest in 1 of those cases. In one its lowest site was 1.6 eV (20%) higher.", "In 15 random cases on flat metals, two more layers with a finer k-mesh and more vacuum changed barriers by a mean of 0.01 eV (2% of their mean size) and at most 0.03 eV, and adsorption energies by a mean of 0.04 eV (1% or less of their mean size) and at most 0.14 eV. In 1 case the larger cell gave no barrier. In one more the two cells' lowest sites were unlike structures, 2.8 eV apart.", "In 11 random cases on flat metals, a wider cell changed barriers by a mean of 0.01 eV (3% of their mean size) and at most 0.07 eV, and adsorption energies by a mean of 0.04 eV (1% of their mean size) and at most 0.11 eV. In one more the two cells' lowest sites were unlike structures, 1.1 eV apart."], "meanings": "An adsorption energy is from the clean slab and the free atom, and is negative where the atom binds. A barrier for hopping is the highest saddle on the lowest route that was found from the adatom's lowest site to a copy of it, less that site's energy. A structure counts as rearranged, and not as a site, if an atom of the slab has left its place, or if the adatom lies over 2 Å below where it would touch the slab from above (by covalent radii).", "doubts": ["Some of these results are doubtful; see the notes after them."], "energies_eV": {"barrier for hopping, in the easiest direction": {"PBEsol": 0.54, "r²SCAN+rVV10": 0.505, "RPBE": 0.495}, "adsorption energy": {"PBEsol": -6.161, "r²SCAN+rVV10": -4.971, "RPBE": -4.773}}, "agreement_between_methods": ["The barrier for hopping spans 0.045 eV among these 3 methods, or 9% of their mean size.", "The adsorption energy spans 1.388 eV among these 3 methods, or 26% of their mean size.", "They agree on the sign of each energy that more than one of them gives."], "rates_per_second": {"about": "At 25, 100, 250 and 400 °C, for crossing one copy of that saddle from the site that its barrier counts from, by transition-state theory with no tunnelling or recrossing. Every method takes PBEsol's prefactors, which treat the adatom alone, on a held slab, as a quantum harmonic oscillator. The prefactors haven't been checked against measurements, and an error of 0.1 eV in a barrier changes a rate 49-fold at 25 °C and 5.6-fold at 400 °C.", "hopping, in the easiest direction": {"prefactor": "3.8e12, 3.7e12, 3.7e12, 3.7e12 (from vibrations of 4.4, 4.4 and 7.4 THz at the site, and 5.4 and 7.3 THz across the saddle)", "PBEsol": "2.8e3, 1.9e5, 2.3e7, 3.4e8", "r²SCAN+rVV10": "1.1e4, 5.6e5, 5.1e7, 6.2e8", "RPBE": "1.6e4, 7.7e5, 6.3e7, 7.3e8", "fastest_over_slowest": "5.8, 4.1, 2.7, 2.2"}}, "routes_in_PBEsol": {"barrier for hopping, in the easiest direction": "Routes of this height span the whole plane. On the corrected potential one of them has 2 moves, of 1.6 and 1.6 Å, and advances by (1.3, 2.3) Å."}, "sites_and_saddles_in_PBEsol": {"lowest site": {"place": "an hcp hollow (above an atom of the second layer)", "nearest_neighbours_A": "3 Rh at 2.28", "height_over_the_clean_slab's_outermost_atom_A": 1.58, "most_displaced_atom_of_the_slab": "Rh, by 0.17 Å", "adatom's_Bader_charge_e": 0.73, "adatom's_Hirshfeld_moment_muB": 0.0, "change_in_the_work_function_eV": -0.78, "atoms_around_the_adatom_A": "Mo 0.00 0.00 0.00; Rh 1.48 0.85 -1.51; Rh 0.00 -1.71 -1.51; Rh -1.48 0.85 -1.51; Rh 2.71 -1.57 -1.56; Rh 0.00 3.13 -1.56; Rh -2.71 -1.57 -1.56; Rh 0.00 0.00 -3.69"}, "saddle of the hop": {"energy_over_the_lowest_site_eV": 0.54, "place": "a bridge", "nearest_neighbours_A": "2 Rh at 2.22, 1 Rh at 2.61", "height_over_the_clean_slab's_outermost_atom_A": 1.58, "most_displaced_atom_of_the_slab": "Rh, by 0.22 Å", "adatom's_Bader_charge_e": 0.71, "adatom's_Hirshfeld_moment_muB": 0.0, "change_in_the_work_function_eV": -0.76, "adatom's_rough_share_of_the_motion_along_the_path": 0.85, "atoms_around_the_adatom_A": "Mo 0.00 0.00 0.00; Rh -0.70 1.40 -1.57; Rh 0.86 -1.31 -1.57; Rh -1.90 -1.10 -1.41; Rh 2.08 1.20 -1.47; Rh 0.77 0.44 -3.71; Rh -3.33 1.25 -1.57; Rh -0.58 -3.50 -1.57; Rh 0.77 3.59 -1.59; Rh 3.49 -1.13 -1.59"}, "other site 1": {"energy_over_the_lowest_site_eV": 0.264, "place": "an fcc hollow (above no atom of the second layer)", "nearest_neighbours_A": "3 Rh at 2.27", "height_over_the_clean_slab's_outermost_atom_A": 1.6, "most_displaced_atom_of_the_slab": "Rh, by 0.19 Å", "adatom's_Bader_charge_e": 0.73, "adatom's_Hirshfeld_moment_muB": 0.0, "change_in_the_work_function_eV": -0.74, "atoms_around_the_adatom_A": "Mo 0.00 0.00 0.00; Rh 1.48 -0.85 -1.49; Rh -1.48 -0.85 -1.49; Rh 0.00 1.71 -1.49; Rh 2.73 1.58 -1.58; Rh 0.00 -3.15 -1.58; Rh -2.73 1.58 -1.58; Rh 0.00 -1.55 -3.74; Rh 1.34 0.78 -3.74; Rh -1.34 0.78 -3.74"}}, "clean_surface": {"work_function_eV": {"PBEsol": 5.38, "r²SCAN+rVV10": 5.27, "RPBE": 5.06}, "top_layer's_d_band_centre_from_the_Fermi_level_eV": {"PBEsol": {"Rh": -1.79}}, "largest_Hirshfeld_moment_of_an_atom_muB": {"PBEsol": 0.0, "r²SCAN+rVV10": 0.75, "RPBE": 0.0}}, "free_atom": {"moment_muB": {"PBEsol": 6.0, "r²SCAN+rVV10": 6.0, "RPBE": 6.0}}, "notes_on_the_results": {"doubts": ["The clean slab is magnetic in r²SCAN+rVV10 (up to 0.75 μB on an atom), but not in PBEsol and RPBE. That magnetism may be an error of the functional, which its values then carry."]}, "run_times": ["r²SCAN+rVV10 relaxation of a bulk metal in the DFT code (2 atoms): 12 s on 8 vCPUs (AMD EPYC).", "r²SCAN+rVV10 relaxation of a clean slab (80 atoms): 1,229 s on 16 vCPUs (AMD EPYC).", "PBEsol relaxation of a bulk metal in the DFT code (2 atoms): 8 s on 8 vCPUs (AMD EPYC).", "PBEsol relaxation of a clean slab, 2 runs (80 atoms): 46 to 273 s each on 16 vCPUs (AMD EPYC).", "search for sites and paths on the learned potential PET-MAD-S v1.6.0 (81 atoms): 250 s on 8 vCPUs (AMD EPYC).", "PBEsol single points that steer the search in the DFT code, 2 runs (81 atoms): 311 to 445 s each on 16 vCPUs (AMD EPYC 9755, Intel Xeon).", "search for sites and paths on the learned potential PET-MAD-S v1.6.0, corrected to the DFT points so far, 2 runs (81 atoms): 225 to 286 s each on 8 vCPUs (AMD EPYC).", "PBEsol points that settle a minimum, and its search for lower states, in the DFT code, 2 runs (81 atoms): 621 to 710 s each on 16 vCPUs (AMD EPYC 9755, Intel Xeon).", "PBEsol points that settle a saddle, and its search for lower states, in the DFT code (81 atoms): 387 s on 16 vCPUs (AMD EPYC).", "PBEsol single point of a clean slab, with the search for lower states, in the DFT code (80 atoms): 417 s on 16 vCPUs (AMD EPYC).", "PBEsol states of a free atom in the DFT code (1 atoms): 10 s on 8 vCPUs (AMD EPYC).", "PBEsol single points for the adatom's vibrations in the DFT code, 2 runs (81 atoms): 253 to 470 s each on 16 vCPUs (Intel Xeon, Intel Xeon 6975P-C).", "r²SCAN+rVV10 single point of a clean slab, with the search for lower states, in the DFT code (80 atoms): 517 s on 16 vCPUs (AMD EPYC).", "r²SCAN+rVV10 states of a free atom in the DFT code (1 atoms): 25 s on 8 vCPUs (AMD EPYC).", "r²SCAN+rVV10 points that settle a minimum, and its search for lower states, in the DFT code, 2 runs (81 atoms): 1,339 to 1,542 s each on 16 vCPUs (Intel Xeon).", "r²SCAN+rVV10 points that settle a saddle, and its search for lower states, in the DFT code (81 atoms): 1,302 s on 16 vCPUs (AMD EPYC).", "RPBE relaxation of a bulk metal in the DFT code (2 atoms): 8 s on 8 vCPUs (AMD EPYC).", "RPBE relaxation of a clean slab, 2 runs (80 atoms): 61 to 737 s each on 16 vCPUs (AMD EPYC).", "RPBE single point of a clean slab, with the search for lower states, in the DFT code (80 atoms): 1,004 s on 16 vCPUs (AMD EPYC).", "RPBE states of a free atom in the DFT code (1 atoms): 9 s on 8 vCPUs (AMD EPYC).", "RPBE points that settle a minimum, and its search for lower states, in the DFT code, 2 runs (81 atoms): 747 to 1,182 s each on 16 vCPUs (Intel Xeon).", "RPBE points that settle a saddle, and its search for lower states, in the DFT code (81 atoms): 793 s on 16 vCPUs (Intel Xeon 6975P-C)."]}